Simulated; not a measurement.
{"title": "Electromigration barriers: the Cu adatom on Cu(110)", "crystal": {"formula": "Cu", "structure": "fcc", "space group": "Fm-3m (225)", "r²SCAN conventional cell's edges in Å, and its angles": [3.576, 3.576, 3.576, 90.0, 90.0, 90.0]}, "face": "An ideal cut, bare and relaxed, with no search for a reconstruction.", "method": "Plane-wave PAW DFT, in a periodic slab of 84 atoms, 7.5 Å thick, with its lowest layers held, about 15 Å of vacuum and a dipole correction, at the perfect crystal's lattice at 0 K, with no spin–orbit coupling or zero-point energy. The learned potential PET-MAD proposed the starting structures, and gives none of the values. Structures and vibrations are r²SCAN's, without spin, with 0.25 eV of Gaussian smearing and k-points about 0.22 Å⁻¹ apart. Energies are single points on an interpolated mesh that is twice as fine, extrapolated from 0.15 eV of smearing to none, each with a search for lower electronic and magnetic states at 0.30 Å⁻¹. PBEsol and RPBE take those structures, scaled to their own volumes of the crystal. The smooth cutoff's middle is 450 eV in r²SCAN and 360 eV in the others.", "lab_check": "This method missed its lab check. The main method differed from 11 measured barriers of a metal's own adatom, on faces of Al, Cu, Ir, Rh and W, by 22% on average (9 too high), and gave no value for 1 more. Our limit for passing is 20%. Vacancies, formation energies and compounds' faces are unchecked.", "our_tests": "In r²SCAN, on pure metals, larger slabs moved 47 defects' easiest barriers on average by 5% of their mean size (0.29 eV at most, and 8 by over 10%), their formation energies by 10% (0.22 eV, and 22), and 39 activation energies by 4% (0.28 eV, and 7). Denser k-points moved barriers and activation energies by under 1% on average, and δD's prefactor by up to twofold. Compounds' faces weren't tested so. A search can miss a lower form or route. ", "about": "As this defect travels it carries 1 Cu atom with it. A migration barrier is the highest saddle of the lowest route found on which the defect advances without end, over the lowest form that has the same atoms, which needn't lie on that route. How much it carries depends on its number too, so the activation energy adds its formation energy, with atoms taken from or given to the bulk. δD is its number per area in equilibrium, with its vibrations' entropy, times its diffusion coefficient and an atom's volume, on a terrace with no steps or thermal expansion. Neither δD nor the activation energy is given where it forms for under 0.15 eV in this slab, since a face with so cheap a defect wouldn't stay as it was cut. Rates are from classical harmonic transition-state theory, with the forms in equilibrium with each other, and are poor for barriers under about 0.15 eV. All methods use r²SCAN's vibrations of all the free atoms, in which any mode under 0.5 THz counts as that, but for a saddle's unstable one. Diffusion is that of a walk on the listed hops. A hop with no prefactor of its own takes that of r²SCAN's limiting one, and a form with no vibrations of its own takes the entropy of r²SCAN's lowest. The walk's count of parallel paths can be threefold off. The temperatures stand for a working chip, an accelerated test and the hottest step in making its wiring, at zero pressure. The current's force isn't calculated here. Lengths are in Å, volumes in Å³, charges in e and moments in μB. Bader charges are rough, and are left out where the program found their basins unstable.", "search": {"about": "The potential tried the extra atom's hops, alone and in exchange with a neighbour. The defect could have at most two further misplaced atoms or empty sites, within about 5 Å, and no deeper than 1.6 Å. It sought no saddle over 7 eV. r²SCAN screened the likely hops by single points, and refined the lowest routes by climbing-image elastic bands.", "on the potential": {"forms": 2, "elastic bands": 14}, "in r²SCAN": {"single points": 6, "relaxations": 2, "elastic bands": 2}}, "formation energy of its lowest form, eV": {"r²SCAN": 0.4, "PBEsol": 0.41, "RPBE": 0.3, "spread": "0.11 eV, or 30% of their mean size"}, "supercell": [[7.5851, -7.1513, 0.0], [7.5851, 7.1513, 0.0], [0.0, 0.0, 23.0]], "top layers of the clean face, in r²SCAN": {"Cu": {"mean Bader charge": -0.01}}, "forms, with energies over each method's lowest": [{"form": 1, "energy, eV": {"r²SCAN": 0.0, "PBEsol": 0.0, "RPBE": 0.0}, "in r²SCAN": {"parts": [{"part": "Cu adatom", "height over the top": 1.11, "straight beneath": "Cu, 2.3 down", "neighbours": {"Cu": "1 at 2.33, 4 at 2.45"}, "Bader charge": -0.03}], "structure": {"elements, in order": "Cu85", "positions": [[0.0, 0.0, 6.5], [8.8493, -5.3635, 7.7642], [0.0, 0.0, 9.0284], [2.5284, 0.0, 6.5], [3.7926, 1.7878, 7.7642], [2.5284, 0.0, 9.0284], [5.0567, -3.5757, 6.5], [6.3209, -1.7878, 7.7642], [5.0567, -3.5757, 9.0284], [5.0567, 0.0, 6.5], [6.3209, 1.7878, 7.7642], [5.0567, 0.0, 9.0284], [5.0567, 3.5757, 6.5], [6.3209, 5.3635, 7.7642], [5.0567, 3.5757, 9.0284], [7.5851, -3.5757, 6.5], [8.8493, -1.7878, 7.7642], [7.5851, -3.5757, 9.0284], [7.5851, 0.0, 6.5], [8.8493, 1.7878, 7.7642], [7.5851, 0.0, 9.0284], [7.5851, 3.5757, 6.5], [8.8493, 5.3635, 7.7642], [7.5851, 3.5757, 9.0284], [10.1135, -3.5757, 6.5], [11.3777, -1.7878, 7.7642], [10.1135, -3.5757, 9.0284], [10.1135, 0.0, 6.5], [11.3777, 1.7878, 7.7642], [10.1135, 0.0, 9.0284], [10.1135, 3.5757, 6.5], [3.7926, -1.7878, 7.7642], [10.1135, 3.5757, 9.0284], [12.6418, 0.0, 6.5], [6.3209, -5.3635, 7.7642], [12.6418, 0.0, 9.0284], [8.8493, -5.3635, 10.2899], [-0.005, -0.0127, 11.5411], [8.849, -5.3638, 12.7685], [0.0025, -0.0158, 14.0228], [3.7923, 1.7878, 10.3001], [2.5332, -0.0128, 11.5411], [3.7969, 1.7877, 12.8669], [2.5254, -0.0152, 14.0229], [6.3194, -1.7848, 10.293], [5.0573, -3.5762, 11.5496], [6.3232, -1.7895, 12.8542], [5.0572, -3.5682, 13.9962], [6.3196, 1.7878, 10.2934], [5.056, 0.0006, 11.5495], [6.3197, 1.7877, 12.861], [5.0559, -0.0074, 13.9962], [6.3194, 5.3604, 10.2929], [5.0559, 3.575, 11.5495], [6.3232, 5.3651, 12.8541], [5.056, 3.5829, 13.996], [8.8492, -1.7822, 10.2914], [7.5801, -3.5631, 11.541], [8.8492, -1.7822, 12.8467], [7.588, -3.5603, 14.0225], [8.8492, 1.7878, 10.293], [7.5835, 0.0043, 11.5451], [8.8492, 1.7878, 12.8583], [7.5851, -0.0025, 13.993], [8.8492, 5.3578, 10.2914], [7.5835, 3.5713, 11.5451], [8.8492, 5.3579, 12.8467], [7.5851, 3.5781, 13.9929], [11.3791, -1.7848, 10.2928], [10.1182, -3.563, 11.541], [11.375, -1.7898, 12.8541], [10.1104, -3.5606, 14.0228], [11.3788, 1.7878, 10.2935], [10.1149, 0.0043, 11.5451], [11.3786, 1.7878, 12.8612], [10.1132, -0.0026, 13.993], [3.794, -1.7909, 10.2929], [10.1149, 3.5714, 11.5451], [3.79, -1.786, 12.8542], [10.1132, 3.5782, 13.993], [6.3211, -5.3635, 10.3003], [12.6424, 0.0005, 11.5496], [6.3166, -5.3637, 12.8673], [12.6422, -0.0077, 13.9962], [1.2633, 1.7877, 15.1019]]}}}, {"form": 2, "energy, eV": {"r²SCAN": 0.29, "PBEsol": 0.31, "RPBE": 0.26}, "in r²SCAN": {"parts": [{"part": "Cu adatom", "height over the top": 0.68, "straight beneath": "no atom", "neighbours": {"Cu": "1 at 2.34, 2 at 2.38, 1 at 2.50, 2 at 2.64"}}], "dumbbell": "Cu and Cu share Cu's site, 2.34 Å apart.", "other atoms far off any site, with that distance": [["Cu", 1.34]]}}], "hops, with energies likewise": [{"hop": 1, "from form": 1, "to form": 1, "moves": ["Cu goes 2.53 Å"], "saddle, eV": {"r²SCAN": 0.3, "PBEsol": 0.32, "RPBE": 0.27}, "r²SCAN Vineyard prefactor from form 1, THz": 3.6}, {"hop": 2, "from form": 1, "to form": 2, "moves": ["Cu goes 1.47 Å", "Cu goes 1.31 Å, from Cu's site to off the sites"], "saddle, eV": {"r²SCAN": 0.35, "PBEsol": 0.37, "RPBE": 0.31}, "r²SCAN Vineyard prefactor from form 1, THz": 9.7}], "directions": {"along [-110]": {"the hops in one period of r²SCAN's route, each in some orientation and sense": [1], "limiting hop": {"r²SCAN": 1, "PBEsol": 1, "RPBE": 1}, "migration barrier, eV": {"r²SCAN": 0.3, "PBEsol": 0.32, "RPBE": 0.27, "spread": "0.05 eV, or 17% of their mean size"}, "activation energy, with its formation, eV": {"r²SCAN": 0.7}, "rates": {"r²SCAN unstable mode, i THz": 1.9, "r²SCAN Vineyard prefactor from form 1, in the fixed cell, THz": 3.6, "log10 of the passages over one such saddle each way, per second, over the number of defects in the lowest form": {"100 °C": {"r²SCAN": 8.5, "PBEsol": 8.3, "RPBE": 9.0, "spread": 0.7}, "300 °C": {"r²SCAN": 9.9, "PBEsol": 9.8, "RPBE": 10.2, "spread": 0.4}, "400 °C": {"r²SCAN": 10.3, "PBEsol": 10.2, "RPBE": 10.6, "spread": 0.4}}}, "log10 of the defect's own diffusion coefficient at 300 °C, in cm²/s": {"r²SCAN": -5.0, "PBEsol": -5.1, "RPBE": -4.7}, "limiting saddle, in r²SCAN": {"moving atoms": [{"element": "Cu", "off the straight line": 0.03, "neighbours": {"Cu": "2 at 2.30, 2 at 2.48"}, "Bader charge": 0.01}], "structure": {"elements, in order": "Cu85", "positions": [[0.0, 0.0, 6.5], [8.8493, -5.3635, 7.7642], [0.0, 0.0, 9.0284], [2.5284, 0.0, 6.5], [3.7926, 1.7878, 7.7642], [2.5284, 0.0, 9.0284], [5.0567, -3.5757, 6.5], [6.3209, -1.7878, 7.7642], [5.0567, -3.5757, 9.0284], [5.0567, 0.0, 6.5], [6.3209, 1.7878, 7.7642], [5.0567, 0.0, 9.0284], [5.0567, 3.5757, 6.5], [6.3209, 5.3635, 7.7642], [5.0567, 3.5757, 9.0284], [7.5851, -3.5757, 6.5], [8.8493, -1.7878, 7.7642], [7.5851, -3.5757, 9.0284], [7.5851, 0.0, 6.5], [8.8493, 1.7878, 7.7642], [7.5851, 0.0, 9.0284], [7.5851, 3.5757, 6.5], [8.8493, 5.3635, 7.7642], [7.5851, 3.5757, 9.0284], [10.1135, -3.5757, 6.5], [11.3777, -1.7878, 7.7642], [10.1135, -3.5757, 9.0284], [10.1135, 0.0, 6.5], [11.3777, 1.7878, 7.7642], [10.1135, 0.0, 9.0284], [10.1135, 3.5757, 6.5], [3.7926, -1.7878, 7.7642], [10.1135, 3.5757, 9.0284], [12.6418, 0.0, 6.5], [6.3209, -5.3635, 7.7642], [12.6418, 0.0, 9.0284], [8.8541, -5.3635, 10.3221], [0.0117, 0.0004, 11.5621], [8.8772, -5.3635, 12.9137], [0.0405, -0.0189, 14.0229], [3.7876, 1.7878, 10.322], [2.5283, -0.0206, 11.536], [3.7644, 1.7878, 12.9135], [2.5281, -0.2368, 13.9751], [6.3209, -1.7879, 10.3032], [5.0754, -3.6002, 11.5382], [6.3207, -1.7879, 12.867], [5.0804, -3.593, 13.9968], [6.3076, 1.7878, 10.2891], [5.0448, 0.0004, 11.5621], [6.2918, 1.7878, 12.8666], [5.0157, -0.0189, 14.0229], [6.3209, 5.3635, 10.3032], [5.0448, 3.5752, 11.562], [6.3207, 5.3634, 12.867], [5.0157, 3.5946, 14.0229], [8.8452, -1.7787, 10.2835], [7.5968, -3.5761, 11.5621], [8.8176, -1.725, 12.8006], [7.6256, -3.5568, 14.0229], [8.8425, 1.7878, 10.2836], [7.5662, 0.0245, 11.5382], [8.8439, 1.7878, 12.8605], [7.5609, 0.0172, 13.9967], [8.8453, 5.3543, 10.2835], [7.5662, 3.5511, 11.5382], [8.8177, 5.3005, 12.8007], [7.5609, 3.5583, 13.9967], [11.3816, -1.7787, 10.2835], [10.1134, -3.5551, 11.5359], [11.4089, -1.725, 12.8007], [10.1132, -3.339, 13.975], [11.3843, 1.7878, 10.2836], [10.1133, 0.0271, 11.5296], [11.3826, 1.7878, 12.8605], [10.1132, -0.0097, 13.9878], [3.7965, -1.797, 10.2835], [10.1134, 3.5485, 11.5296], [3.8238, -1.8508, 12.8006], [10.1132, 3.5853, 13.9878], [6.3341, -5.3635, 10.2891], [12.6605, 0.0245, 11.5382], [6.3496, -5.3635, 12.8666], [12.6655, 0.0172, 13.9967], [2.529, 1.7877, 15.0685]]}}}, "across [-110]": {"the hops in one period of r²SCAN's route, each in some orientation and sense": [2, 2], "limiting hop": {"r²SCAN": 2, "PBEsol": 2, "RPBE": 2}, "migration barrier, eV": {"r²SCAN": 0.35, "PBEsol": 0.37, "RPBE": 0.31, "spread": "0.06 eV, or 17% of their mean size"}, "rates": {"r²SCAN unstable mode, i THz": 1.6, "r²SCAN Vineyard prefactor from form 1, in the fixed cell, THz": 9.7, "log10 of the passages over one such saddle each way, per second, over the number of defects in the lowest form": {"100 °C": {"r²SCAN": 8.2, "PBEsol": 8.0, "RPBE": 8.8, "spread": 0.8}, "300 °C": {"r²SCAN": 9.9, "PBEsol": 9.7, "RPBE": 10.3, "spread": 0.6}, "400 °C": {"r²SCAN": 10.3, "PBEsol": 10.2, "RPBE": 10.7, "spread": 0.5}}}, "log10 of the defect's own diffusion coefficient at 300 °C, in cm²/s": {"r²SCAN": -5.0, "PBEsol": -5.1, "RPBE": -4.6}, "limiting saddle, in r²SCAN": {"moving atoms": [{"element": "Cu", "off the straight line": 0.1, "neighbours": {"Cu": "2 at 2.34, 1 at 2.40, 1 at 2.51, 1 at 2.60"}, "Bader charge": -0.03}, {"element": "Cu", "off the straight line": 0.06, "neighbours": {"Cu": "2 at 2.34, 1 at 2.36, 1 at 2.55, 1 at 2.57, 1 at 2.70"}, "Bader charge": -0.03}], "structure": {"elements, in order": "Cu85", "positions": [[0.0, 0.0, 6.5], [8.8493, -5.3635, 7.7642], [0.0, 0.0, 9.0284], [2.5284, 0.0, 6.5], [3.7926, 1.7878, 7.7642], [2.5284, 0.0, 9.0284], [5.0567, -3.5757, 6.5], [6.3209, -1.7878, 7.7642], [5.0567, -3.5757, 9.0284], [5.0567, 0.0, 6.5], [6.3209, 1.7878, 7.7642], [5.0567, 0.0, 9.0284], [5.0567, 3.5757, 6.5], [6.3209, 5.3635, 7.7642], [5.0567, 3.5757, 9.0284], [7.5851, -3.5757, 6.5], [8.8493, -1.7878, 7.7642], [7.5851, -3.5757, 9.0284], [7.5851, 0.0, 6.5], [8.8493, 1.7878, 7.7642], [7.5851, 0.0, 9.0284], [7.5851, 3.5757, 6.5], [8.8493, 5.3635, 7.7642], [7.5851, 3.5757, 9.0284], [10.1135, -3.5757, 6.5], [11.3777, -1.7878, 7.7642], [10.1135, -3.5757, 9.0284], [10.1135, 0.0, 6.5], [11.3777, 1.7878, 7.7642], [10.1135, 0.0, 9.0284], [10.1135, 3.5757, 6.5], [3.7926, -1.7878, 7.7642], [10.1135, 3.5757, 9.0284], [12.6418, 0.0, 6.5], [6.3209, -5.3635, 7.7642], [12.6418, 0.0, 9.0284], [8.8417, -5.3663, 10.2856], [-0.0029, -0.0218, 11.6022], [8.8596, -5.3202, 12.7415], [-0.0397, -0.8294, 14.4274], [3.7809, 1.7842, 10.2877], [2.5277, -0.0028, 11.5439], [3.775, 1.7777, 12.8595], [2.3487, 0.0268, 14.0246], [6.3155, -1.7763, 10.2907], [5.0611, -3.5726, 11.5602], [6.2977, -1.7477, 12.8416], [5.06, -3.5549, 14.0036], [6.3164, 1.7808, 10.288], [5.0495, 0.0155, 11.5478], [6.3194, 1.8, 12.8737], [5.0122, 0.0207, 14.003], [6.3204, 5.3632, 10.2813], [5.0341, 3.5433, 11.5296], [6.2558, 5.3003, 12.7532], [5.0254, 3.5722, 13.9967], [8.8505, -1.7723, 10.2893], [7.5754, -3.5417, 11.5315], [8.8515, -1.758, 12.8452], [7.5617, -3.4806, 13.9979], [8.8546, 1.7816, 10.2893], [7.5837, 0.0175, 11.5466], [8.8454, 1.7999, 12.8751], [7.5769, 0.0037, 13.9989], [8.8498, 5.3592, 10.2849], [7.5847, 3.545, 11.5272], [8.8894, 5.3103, 12.768], [7.5737, 3.6569, 14.0032], [11.382, -1.7786, 10.2993], [10.1163, -3.5477, 11.5378], [11.3565, -1.7866, 12.8741], [10.0605, -3.6042, 14.0137], [11.3873, 1.7842, 10.2924], [10.1178, 0.0153, 11.5517], [11.4061, 1.7749, 12.8814], [10.1335, 0.0138, 14.0028], [3.7934, -1.7899, 10.301], [10.1355, 3.5453, 11.5389], [3.7783, -1.7593, 12.8745], [10.1214, 3.5744, 13.9969], [6.3278, -5.3698, 10.3267], [12.6433, 0.0081, 11.5615], [6.3495, -5.3679, 12.9048], [12.7404, -0.0404, 14.0258], [0.3285, 1.4461, 14.8354]]}}}}, "repeated in a wider and thicker slab of 160 sites, with no vibrations": {"formation energy, eV": {"r²SCAN": 0.3, "PBEsol": 0.31, "RPBE": 0.22}, "migration barrier, eV": {"along [-110]": {"r²SCAN": 0.3, "PBEsol": 0.31, "RPBE": 0.26}, "across [-110]": {"r²SCAN": 0.35, "PBEsol": 0.37, "RPBE": 0.31}}}, "for reference, copper's adatom on (111), calculated alike": {"migration barrier, eV": {"r²SCAN": 0.05, "PBEsol": 0.05, "RPBE": 0.05}, "activation energy, with its formation, eV": {"r²SCAN": 0.94, "PBEsol": 0.99}}, "run_times": ["r²SCAN relaxation of the crystal, and its stresses in each functional, in the DFT code (1 atoms): 13 s on 16 vCPUs (AMD EPYC).", "r²SCAN relaxation of the clean face in the DFT code, 2 runs (7 to 10 atoms): 8 to 9 s each on 16 vCPUs (AMD EPYC).", "r²SCAN relaxation, 6 runs (84 to 161 atoms): 9 to 13 s each on one H200.", "r²SCAN single point, with a search for lower electronic states, in the DFT code, 10 runs (84 to 161 atoms): 22 to 53 s each on one H200.", "PBEsol single point, with a search for lower electronic states, in the DFT code, 10 runs (84 to 161 atoms): 13 to 28 s each on one H200.", "RPBE single point, with a search for lower electronic states, in the DFT code, 10 runs (84 to 161 atoms): 16 to 30 s each on one H200.", "r²SCAN vibrations in the DFT code, 4 runs (84 to 85 atoms): 30 to 507 s each on one H200.", "search for forms and paths on a learned potential, 2 runs (85 to 161 atoms): 156 to 309 s each on 16 vCPUs (Intel Xeon).", "r²SCAN single points on proposed structures in the DFT code, 2 runs (85 to 161 atoms): 20 to 21 s each on one H200.", "r²SCAN climbing-image elastic band in the DFT code, 4 runs (85 to 161 atoms): 24 to 34 s each on one H200."]}